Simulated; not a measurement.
{"material": "amorphous Ta₀.₉Sr₀.₁O₂.₃₅ on 4H-SiC", "family": "amorphous insulators on GaN and silicon carbide", "design": {"channel": "4H-SiC", "host": "Ta", "guest": "Sr", "share": 0.1, "nitrogen": 0}, "what": "one periodic stack of amorphous Ta₀.₉Sr₀.₁O₂.₃₅ and 4H-SiC(0001), with two interfaces", "formula": "Sr3Ta26C120H24O80Si120", "method": "Quenched from the melt with the learned potential PET-MAD, and partly relaxed in r²SCAN with the channel's inner planes held. The barriers use this stack's line-up, HSE06 edges for the channel, and dielectric-dependent PBE0 edges for the vibrating glass. The channel is two mirrored halves, whose backs are capped with hydrogen and face each other across a gap.", "check_against_measurements": {"summary": "Barriers for holes were compared with 18 photoemission values from three groups, mostly of simple oxides on GaN. A change of insulator within one group's values was 0.63 eV off, against 1.03 eV for predicting no change, but among the metal oxides alone it was hardly better than predicting no change. Barriers for electrons failed the same check (1.6 eV off, no better than no change), and oxynitrides, the interface's own dipole and the other properties are unchecked.", "properties": {"barrier for holes": {"bar": "missed, with an error in a change of 0.63 eV, where 0.5 was allowed and predicting no change gives 1.03", "least_change_taken_as_resolved": "0.65 eV"}}, "failed": {"barrier for electrons": "an error in a change of 1.63 eV, against a bar of 0.50 and 1.60 for predicting no change"}}, "known_limit": "Against 12 measured cases on GaN and SiC, ten of this method's conduction edges were within about 0.8 eV, as often high as low. MgO's was about 3 eV too low, and that of an oxide of Al and Ti 1.5 eV too high. So a change in the barrier for electrons between insulators was no better than predicting none.", "caveats": ["By our own rule, a cell is partly crystallised if its cations' strongest Bragg peak is over half a perfect crystal's. Glassy ones have 0.15 to 0.4 of it, and some lie between.", "The hybrid's gaps of these glasses can miss those of real films by about 2 eV either way. Silica's is 9.9 eV against a measured 8.9 (Afanas'ev and Stesmans, 2000), and MgO's barriers on GaN are 2.3 eV for holes and 0.1 for electrons, against a measured 1.2 and 2.8 (Supardan and colleagues, 2019)."], "quench_ps": 13.8, "partly_crystallised": false, "strongest_bragg_peak_of_the_cations": 0.354, "barriers_ev": {"electrons": 0.48, "holes": 2.116}, "r2scan_gap_at_one_k_point_ev": 2.537, "largest_force_left_ev_angstrom": 0.065, "structure_from_learned_potential": {"lattice_angstrom": [[9.228, 5.328, 0.0], [-9.228, 5.328, 0.0], [0.0, 0.0, 45.649]], "sites_fractional": [["Si", 0.9991, 0.5, 0.6008], ["Si", 0.1611, 0.8346, 0.6019], ["Si", 0.9968, 0.9983, 0.6012], ["Si", 0.1678, 0.3302, 0.6], ["Si", 0.331, 0.6635, 0.5996], ["Si", 0.3347, 0.1658, 0.5996], ["Si", 0.4971, 0.4956, 0.5993], ["Si", 0.6604, 0.8292, 0.6013], ["Si", 0.4999, 0.9997, 0.6004], ["Si", 0.6652, 0.3296, 0.6008], ["Si", 0.8311, 0.6633, 0.6], ["Si", 0.8355, 0.1666, 0.6006], ["C", 0.1645, 0.6681, 0.5876], ["C", 0.3308, 0.9971, 0.5873], ["C", 0.1654, 0.163, 0.5865], ["C", 0.3313, 0.4968, 0.5858], ["C", 0.4974, 0.8323, 0.5865], ["C", 0.5007, 0.3317, 0.586], ["C", 0.6644, 0.6643, 0.5871], ["C", 0.8301, 0.9972, 0.5875], ["C", 0.6682, 0.1654, 0.5868], ["C", 0.8316, 0.4964, 0.5867], ["C", 0.9967, 0.8328, 0.5868], ["C", 0.0017, 0.334, 0.5873], ["Si", 0.1662, 0.6674, 0.5457], ["Si", 0.3324, 0.9989, 0.5455], ["Si", 0.1663, 0.1658, 0.5452], ["Si", 0.3328, 0.4992, 0.5449], ["Si", 0.4997, 0.8335, 0.5453], ["Si", 0.5003, 0.3331, 0.5449], ["Si", 0.6663, 0.6664, 0.5454], ["Si", 0.8325, 0.9992, 0.5457], ["Si", 0.6672, 0.1665, 0.5454], ["Si", 0.8328, 0.499, 0.5453], ["Si", 0.9997, 0.8336, 0.5454], ["Si", 0.0003, 0.3337, 0.5454], ["C", 0.1667, 0.5, 0.5315], ["C", 0.3333, 0.8333, 0.5315], ["C", 0.1667, 1.0, 0.5315], ["C", 0.3333, 0.3333, 0.5315], ["C", 0.5, 0.6667, 0.5315], ["C", 0.5, 0.1667, 0.5315], ["C", 0.6667, 0.5, 0.5315], ["C", 0.8333, 0.8333, 0.5315], ["C", 0.6667, 1.0, 0.5315], ["C", 0.8333, 0.3333, 0.5315], ["C", 0.0, 0.6667, 0.5315], ["C", 0.0, 0.1667, 0.5315], ["Si", 0.1667, 0.5, 0.49], ["Si", 0.3333, 0.8333, 0.49], ["Si", 0.1667, 1.0, 0.49], ["Si", 0.3333, 0.3333, 0.49], ["Si", 0.5, 0.6667, 0.49], ["Si", 0.5, 0.1667, 0.49], ["Si", 0.6667, 0.5, 0.49], ["Si", 0.8333, 0.8333, 0.49], ["Si", 0.6667, 1.0, 0.49], ["Si", 0.8333, 0.3333, 0.49], ["Si", 0.0, 0.6667, 0.49], ["Si", 0.0, 0.1667, 0.49], ["C", 0.1667, 0.6667, 0.4762], ["C", 0.3333, 0.0, 0.4762], ["C", 0.1667, 0.1667, 0.4762], ["C", 0.3333, 0.5, 0.4762], ["C", 0.5, 0.8333, 0.4762], ["C", 0.5, 0.3333, 0.4762], ["C", 0.6667, 0.6667, 0.4762], ["C", 0.8333, 0.0, 0.4762], ["C", 0.6667, 0.1667, 0.4762], ["C", 0.8333, 0.5, 0.4762], ["C", 0.0, 0.8333, 0.4762], ["C", 0.0, 0.3333, 0.4762], ["Si", 0.1667, 0.6667, 0.4348], ["Si", 0.3333, 0.0, 0.4348], ["Si", 0.1667, 0.1667, 0.4348], ["Si", 0.3333, 0.5, 0.4348], ["Si", 0.5, 0.8333, 0.4348], ["Si", 0.5, 0.3333, 0.4348], ["Si", 0.6667, 0.6667, 0.4348], ["Si", 0.8333, 0.0, 0.4348], ["Si", 0.6667, 0.1667, 0.4348], ["Si", 0.8333, 0.5, 0.4348], ["Si", 0.0, 0.8333, 0.4348], ["Si", 0.0, 0.3333, 0.4348], ["C", 1.0, 0.5, 0.4212], ["C", 0.1667, 0.8333, 0.4212], ["C", 0.0, 0.0, 0.4212], ["C", 0.1667, 0.3333, 0.4212], ["C", 0.3333, 0.6667, 0.4212], ["C", 0.3333, 0.1667, 0.4212], ["C", 0.5, 0.5, 0.4212], ["C", 0.6667, 0.8333, 0.4212], ["C", 0.5, 1.0, 0.4212], ["C", 0.6667, 0.3333, 0.4212], ["C", 0.8333, 0.6667, 0.4212], ["C", 0.8333, 0.1667, 0.4212], ["Si", 1.0, 0.5, 0.3797], ["Si", 0.1667, 0.8333, 0.3797], ["Si", 0.0, 0.0, 0.3797], ["Si", 0.1667, 0.3333, 0.3797], ["Si", 0.3333, 0.6667, 0.3797], ["Si", 0.3333, 0.1667, 0.3797], ["Si", 0.5, 0.5, 0.3797], ["Si", 0.6667, 0.8333, 0.3797], ["Si", 0.5, 1.0, 0.3797], ["Si", 0.6667, 0.3333, 0.3797], ["Si", 0.8333, 0.6667, 0.3797], ["Si", 0.8333, 0.1667, 0.3797], ["C", 0.1667, 0.6667, 0.3659], ["C", 0.3333, 0.0, 0.3659], ["C", 0.1667, 0.1667, 0.3659], ["C", 0.3333, 0.5, 0.3659], ["C", 0.5, 0.8333, 0.3659], ["C", 0.5, 0.3333, 0.3659], ["C", 0.6667, 0.6667, 0.3659], ["C", 0.8333, 0.0, 0.3659], ["C", 0.6667, 0.1667, 0.3659], ["C", 0.8333, 0.5, 0.3659], ["C", 0.0, 0.8333, 0.3659], ["C", 0.0, 0.3333, 0.3659], ["H", 0.1667, 0.6667, 0.3424], ["H", 0.3333, 0.0, 0.3424], ["H", 0.1667, 0.1667, 0.3424], ["H", 0.3333, 0.5, 0.3424], ["H", 0.5, 0.8333, 0.3424], ["H", 0.5, 0.3333, 0.3424], ["H", 0.6667, 0.6667, 0.3424], ["H", 0.8333, 0.0, 0.3424], ["H", 0.6667, 0.1667, 0.3424], ["H", 0.8333, 0.5, 0.3424], ["H", 0.0, 0.8333, 0.3424], ["H", 0.0, 0.3333, 0.3424], ["Si", 0.9988, 0.5043, 0.9996], ["Si", 0.1663, 0.8406, 0.9983], ["Si", 0.9958, 0.9982, 0.0004], ["Si", 0.1626, 0.337, 0.9979], ["Si", 0.3389, 0.6805, 0.9989], ["Si", 0.3333, 0.1693, 0.9993], ["Si", 0.5016, 0.5081, 0.9984], ["Si", 0.6665, 0.8423, 0.0006], ["Si", 0.5025, 0.0078, 0.0018], ["Si", 0.6685, 0.3392, 0.0009], ["Si", 0.8346, 0.6699, 0.0014], ["Si", 0.8341, 0.1732, 0.0001], ["C", 0.1671, 0.6726, 0.0124], ["C", 0.3327, 0.0038, 0.0137], ["C", 0.1654, 0.1698, 0.0121], ["C", 0.3328, 0.5052, 0.0114], ["C", 0.502, 0.8406, 0.0152], ["C", 0.499, 0.3388, 0.0126], ["C", 0.667, 0.6725, 0.0131], ["C", 0.8339, 0.0057, 0.014], ["C", 0.6686, 0.1733, 0.0145], ["C", 0.8341, 0.504, 0.0148], ["C", 0.0007, 0.8357, 0.0145], ["C", 0.0007, 0.3388, 0.0138], ["Si", 0.1667, 0.6679, 0.0543], ["Si", 0.3327, 0.0002, 0.0551], ["Si", 0.1664, 0.1674, 0.0544], ["Si", 0.333, 0.5008, 0.0541], ["Si", 0.5001, 0.8343, 0.0557], ["Si", 0.4995, 0.3344, 0.0547], ["Si", 0.6664, 0.6675, 0.055], ["Si", 0.8334, 0.001, 0.0552], ["Si", 0.6673, 0.1679, 0.0555], ["Si", 0.8339, 0.5006, 0.0555], ["Si", 0.0005, 0.8335, 0.0554], ["Si", 0.0004, 0.3344, 0.0549], ["C", 0.1667, 0.5, 0.0688], ["C", 0.3333, 0.8333, 0.0688], ["C", 0.1667, 1.0, 0.0688], ["C", 0.3333, 0.3333, 0.0688], ["C", 0.5, 0.6667, 0.0688], ["C", 0.5, 0.1667, 0.0688], ["C", 0.6667, 0.5, 0.0688], ["C", 0.8333, 0.8333, 0.0688], ["C", 0.6667, 1.0, 0.0688], ["C", 0.8333, 0.3333, 0.0688], ["C", 0.0, 0.6667, 0.0688], ["C", 0.0, 0.1667, 0.0688], ["Si", 0.1667, 0.5, 0.1103], ["Si", 0.3333, 0.8333, 0.1103], ["Si", 0.1667, 1.0, 0.1103], ["Si", 0.3333, 0.3333, 0.1103], ["Si", 0.5, 0.6667, 0.1103], ["Si", 0.5, 0.1667, 0.1103], ["Si", 0.6667, 0.5, 0.1103], ["Si", 0.8333, 0.8333, 0.1103], ["Si", 0.6667, 1.0, 0.1103], ["Si", 0.8333, 0.3333, 0.1103], ["Si", 0.0, 0.6667, 0.1103], ["Si", 0.0, 0.1667, 0.1103], ["C", 0.1667, 0.6667, 0.1241], ["C", 0.3333, 0.0, 0.1241], ["C", 0.1667, 0.1667, 0.1241], ["C", 0.3333, 0.5, 0.1241], ["C", 0.5, 0.8333, 0.1241], ["C", 0.5, 0.3333, 0.1241], ["C", 0.6667, 0.6667, 0.1241], ["C", 0.8333, 0.0, 0.1241], ["C", 0.6667, 0.1667, 0.1241], ["C", 0.8333, 0.5, 0.1241], ["C", 0.0, 0.8333, 0.1241], ["C", 0.0, 0.3333, 0.1241], ["Si", 0.1667, 0.6667, 0.1655], ["Si", 0.3333, 0.0, 0.1655], ["Si", 0.1667, 0.1667, 0.1655], ["Si", 0.3333, 0.5, 0.1655], ["Si", 0.5, 0.8333, 0.1655], ["Si", 0.5, 0.3333, 0.1655], ["Si", 0.6667, 0.6667, 0.1655], ["Si", 0.8333, 0.0, 0.1655], ["Si", 0.6667, 0.1667, 0.1655], ["Si", 0.8333, 0.5, 0.1655], ["Si", 0.0, 0.8333, 0.1655], ["Si", 0.0, 0.3333, 0.1655], ["C", 1.0, 0.5, 0.1791], ["C", 0.1667, 0.8333, 0.1791], ["C", 0.0, 0.0, 0.1791], ["C", 0.1667, 0.3333, 0.1791], ["C", 0.3333, 0.6667, 0.1791], ["C", 0.3333, 0.1667, 0.1791], ["C", 0.5, 0.5, 0.1791], ["C", 0.6667, 0.8333, 0.1791], ["C", 0.5, 1.0, 0.1791], ["C", 0.6667, 0.3333, 0.1791], ["C", 0.8333, 0.6667, 0.1791], ["C", 0.8333, 0.1667, 0.1791], ["Si", 1.0, 0.5, 0.2206], ["Si", 0.1667, 0.8333, 0.2206], ["Si", 0.0, 0.0, 0.2206], ["Si", 0.1667, 0.3333, 0.2206], ["Si", 0.3333, 0.6667, 0.2206], ["Si", 0.3333, 0.1667, 0.2206], ["Si", 0.5, 0.5, 0.2206], ["Si", 0.6667, 0.8333, 0.2206], ["Si", 0.5, 1.0, 0.2206], ["Si", 0.6667, 0.3333, 0.2206], ["Si", 0.8333, 0.6667, 0.2206], ["Si", 0.8333, 0.1667, 0.2206], ["C", 0.1667, 0.6667, 0.2344], ["C", 0.3333, 0.0, 0.2344], ["C", 0.1667, 0.1667, 0.2344], ["C", 0.3333, 0.5, 0.2344], ["C", 0.5, 0.8333, 0.2344], ["C", 0.5, 0.3333, 0.2344], ["C", 0.6667, 0.6667, 0.2344], ["C", 0.8333, 0.0, 0.2344], ["C", 0.6667, 0.1667, 0.2344], ["C", 0.8333, 0.5, 0.2344], ["C", 0.0, 0.8333, 0.2344], ["C", 0.0, 0.3333, 0.2344], ["H", 0.1667, 0.6667, 0.2579], ["H", 0.3333, 0.0, 0.2579], ["H", 0.1667, 0.1667, 0.2579], ["H", 0.3333, 0.5, 0.2579], ["H", 0.5, 0.8333, 0.2579], ["H", 0.5, 0.3333, 0.2579], ["H", 0.6667, 0.6667, 0.2579], ["H", 0.8333, 0.0, 0.2579], ["H", 0.6667, 0.1667, 0.2579], ["H", 0.8333, 0.5, 0.2579], ["H", 0.0, 0.8333, 0.2579], ["H", 0.0, 0.3333, 0.2579], ["Ta", 0.3438, 0.3348, 0.6633], ["O", 0.3263, 0.4583, 0.746], ["O", 0.5135, 0.0197, 0.9662], ["O", 0.8345, 0.004, 0.7584], ["O", 0.6076, 0.4155, 0.7953], ["O", 0.6582, 0.857, 0.9649], ["O", 0.8395, 0.665, 0.9654], ["Ta", 0.7618, 0.6518, 0.7082], ["O", 0.6412, 0.6932, 0.6885], ["Ta", 0.7776, 0.1043, 0.7893], ["Ta", 0.057, 0.49, 0.7951], ["O", 0.0875, 0.4323, 0.8347], ["O", 0.4363, 0.7978, 0.6855], ["O", 0.851, 0.3513, 0.9155], ["O", 0.9553, 0.2701, 0.7933], ["O", 0.4186, 0.1892, 0.9026], ["O", 0.995, 0.0088, 0.6374], ["O", 0.4366, 0.4726, 0.8972], ["O", 0.1688, 0.1419, 0.6784], ["Ta", 0.858, 0.8548, 0.7786], ["O", 0.1495, 0.9566, 0.7204], ["O", 0.4747, 0.9412, 0.8626], ["O", 0.664, 0.0253, 0.9091], ["O", 0.3651, 0.495, 0.6835], ["Ta", 0.1105, 0.3463, 0.7302], ["O", 0.1415, 0.3307, 0.9621], ["O", 0.4797, 0.4816, 0.6352], ["Sr", 0.3161, 0.8082, 0.7289], ["O", 0.056, 0.9698, 0.7841], ["O", 0.335, 0.1599, 0.9633], ["O", 0.9355, 0.799, 0.6846], ["O", 0.3593, 0.2494, 0.7706], ["O", 0.1253, 0.1866, 0.7394], ["O", 0.1365, 0.8384, 0.6381], ["O", 0.8081, 0.7091, 0.81], ["O", 0.964, 0.6656, 0.9198], ["O", 0.0802, 0.328, 0.6889], ["O", 0.4354, 0.7074, 0.8353], ["O", 0.4912, 0.7237, 0.916], ["Ta", 0.965, 0.6323, 0.6631], ["O", 0.6365, 0.8146, 0.6366], ["O", 0.9744, 0.9648, 0.9653], ["O", 0.8503, 0.2245, 0.8661], ["O", 0.7032, 0.8767, 0.8588], ["Sr", 0.1917, 0.6547, 0.9254], ["O", 0.8439, 0.7553, 0.7443], ["O", 0.6698, 0.1364, 0.7625], ["O", 0.1168, 0.5073, 0.7551], ["O", 0.8914, 0.5031, 0.7978], ["Ta", 0.816, 0.4784, 0.9362], ["Ta", 0.9845, 0.2678, 0.9331], ["O", 0.2047, 0.6746, 0.8062], ["Ta", 0.48, 0.3453, 0.8734], ["Ta", 0.9915, 0.4253, 0.8686], ["O", 0.3623, 0.7167, 0.9643], ["Ta", 0.6066, 0.7185, 0.8281], ["O", 0.322, 0.987, 0.7653], ["O", 0.1617, 0.8573, 0.9623], ["O", 0.6549, 0.3112, 0.6366], ["O", 0.9867, 0.5014, 0.9636], ["Ta", 0.2919, 0.7829, 0.8431], ["O", 0.4781, 0.3003, 0.6828], ["O", 0.5133, 0.5269, 0.962], ["Ta", 0.9531, 0.8306, 0.935], ["O", 0.9117, 0.2559, 0.7345], ["O", 0.3738, 0.9105, 0.9201], ["O", 0.847, 0.0481, 0.6921], ["O", 0.7356, 0.9008, 0.8045], ["O", 0.6709, 0.0928, 0.8234], ["O", 0.2555, 0.9226, 0.8326], ["O", 0.5407, 0.6244, 0.7893], ["O", 0.3421, 0.2643, 0.8473], ["O", 0.3499, 0.176, 0.6354], ["Ta", 0.7463, 0.5051, 0.8253], ["O", 0.6199, 0.3281, 0.8493], ["O", 0.0995, 0.4155, 0.9023], ["O", 0.1278, 0.9642, 0.9137], ["O", 0.815, 0.5205, 0.6906], ["O", 0.5801, 0.9001, 0.7318], ["Ta", 0.5729, 0.602, 0.9238], ["O", 0.6816, 0.3549, 0.9655], ["Ta", 0.5288, 0.1624, 0.6647], ["O", 0.8398, 0.1801, 0.9646], ["O", 0.3352, 0.6519, 0.6347], ["O", 0.3467, 0.0121, 0.682], ["O", 0.1275, 0.7319, 0.6875], ["O", 0.1719, 0.3131, 0.6361], ["O", 0.8394, 0.6549, 0.6353], ["Ta", 0.3118, 0.042, 0.9299], ["O", 0.8843, 0.5147, 0.8557], ["O", 0.6466, 0.1512, 0.6941], ["O", 0.8621, 0.1755, 0.6367], ["O", 0.7712, 0.7692, 0.918], ["O", 0.6123, 0.5066, 0.734], ["Ta", 0.6756, 0.0313, 0.866], ["O", 0.9983, 0.5123, 0.637], ["O", 0.6678, 0.4852, 0.9138], ["O", 0.164, 0.6596, 0.8714], ["Sr", 0.4523, 0.1429, 0.811], ["Ta", 0.9863, 0.1555, 0.6639], ["Ta", 0.7267, 0.0744, 0.7225], ["O", 0.5068, 0.0191, 0.636], ["Ta", 0.481, 0.6901, 0.6643], ["O", 0.6138, 0.5631, 0.8488], ["Ta", 0.2085, 0.0645, 0.7557], ["Ta", 0.5419, 0.8975, 0.9379], ["O", 0.9674, 0.1139, 0.9166], ["Ta", 0.481, 0.4576, 0.7649], ["Ta", 0.1486, 0.9441, 0.678]]}, "structure_after_r2scan": {"lattice_angstrom": [[9.228, 5.328, 0.0], [-9.228, 5.328, 0.0], [0.0, 0.0, 45.649]], "sites_fractional": [["Si", 0.9997, 0.4969, 0.5999], ["Si", 0.1618, 0.8324, 0.6022], ["Si", 0.9947, 0.9942, 0.5991], ["Si", 0.1666, 0.3271, 0.5995], ["Si", 0.3326, 0.663, 0.6002], ["Si", 0.3363, 0.1658, 0.5999], ["Si", 0.4953, 0.4929, 0.6001], ["Si", 0.6625, 0.8283, 0.6009], ["Si", 0.501, 0.9997, 0.6005], ["Si", 0.6664, 0.33, 0.6002], ["Si", 0.8323, 0.6617, 0.6001], ["Si", 0.8362, 0.1647, 0.6005], ["C", 0.1659, 0.6666, 0.5878], ["C", 0.3312, 0.9963, 0.5876], ["C", 0.1659, 0.161, 0.5864], ["C", 0.3308, 0.4955, 0.5862], ["C", 0.4984, 0.8318, 0.5868], ["C", 0.5011, 0.3314, 0.586], ["C", 0.6643, 0.6618, 0.5875], ["C", 0.8292, 0.9959, 0.5865], ["C", 0.6692, 0.1651, 0.5868], ["C", 0.8327, 0.4957, 0.5864], ["C", 0.9974, 0.8299, 0.5865], ["C", 0.0016, 0.3316, 0.5868], ["Si", 0.1667, 0.6673, 0.5457], ["Si", 0.3323, 0.9987, 0.5457], ["Si", 0.1668, 0.1656, 0.5451], ["Si", 0.3327, 0.499, 0.5451], ["Si", 0.4998, 0.8334, 0.5455], ["Si", 0.5005, 0.3333, 0.545], ["Si", 0.6661, 0.6656, 0.5456], ["Si", 0.8319, 0.9991, 0.5452], ["Si", 0.6675, 0.1664, 0.5454], ["Si", 0.8328, 0.4989, 0.5452], ["Si", 0.9998, 0.8328, 0.5452], ["Si", 0.0003, 0.3332, 0.5452], ["C", 0.1667, 0.5, 0.5315], ["C", 0.3333, 0.8333, 0.5315], ["C", 0.1667, 1.0, 0.5315], ["C", 0.3333, 0.3333, 0.5315], ["C", 0.5, 0.6667, 0.5315], ["C", 0.5, 0.1667, 0.5315], ["C", 0.6667, 0.5, 0.5315], ["C", 0.8333, 0.8333, 0.5315], ["C", 0.6667, 1.0, 0.5315], ["C", 0.8333, 0.3333, 0.5315], ["C", 0.0, 0.6667, 0.5315], ["C", 0.0, 0.1667, 0.5315], ["Si", 0.1667, 0.5, 0.49], ["Si", 0.3333, 0.8333, 0.49], ["Si", 0.1667, 1.0, 0.49], ["Si", 0.3333, 0.3333, 0.49], ["Si", 0.5, 0.6667, 0.49], ["Si", 0.5, 0.1667, 0.49], ["Si", 0.6667, 0.5, 0.49], ["Si", 0.8333, 0.8333, 0.49], ["Si", 0.6667, 1.0, 0.49], ["Si", 0.8333, 0.3333, 0.49], ["Si", 0.0, 0.6667, 0.49], ["Si", 0.0, 0.1667, 0.49], ["C", 0.1667, 0.6667, 0.4762], ["C", 0.3333, 0.0, 0.4762], ["C", 0.1667, 0.1667, 0.4762], ["C", 0.3333, 0.5, 0.4762], ["C", 0.5, 0.8333, 0.4762], ["C", 0.5, 0.3333, 0.4762], ["C", 0.6667, 0.6667, 0.4762], ["C", 0.8333, 0.0, 0.4762], ["C", 0.6667, 0.1667, 0.4762], ["C", 0.8333, 0.5, 0.4762], ["C", 0.0, 0.8333, 0.4762], ["C", 0.0, 0.3333, 0.4762], ["Si", 0.1667, 0.6667, 0.4348], ["Si", 0.3333, 0.0, 0.4348], ["Si", 0.1667, 0.1667, 0.4348], ["Si", 0.3333, 0.5, 0.4348], ["Si", 0.5, 0.8333, 0.4348], ["Si", 0.5, 0.3333, 0.4348], ["Si", 0.6667, 0.6667, 0.4348], ["Si", 0.8333, 0.0, 0.4348], ["Si", 0.6667, 0.1667, 0.4348], ["Si", 0.8333, 0.5, 0.4348], ["Si", 0.0, 0.8333, 0.4348], ["Si", 0.0, 0.3333, 0.4348], ["C", 1.0, 0.5, 0.4212], ["C", 0.1667, 0.8333, 0.4212], ["C", 0.0, 0.0, 0.4212], ["C", 0.1667, 0.3333, 0.4212], ["C", 0.3333, 0.6667, 0.4212], ["C", 0.3333, 0.1667, 0.4212], ["C", 0.5, 0.5, 0.4212], ["C", 0.6667, 0.8333, 0.4212], ["C", 0.5, 1.0, 0.4212], ["C", 0.6667, 0.3333, 0.4212], ["C", 0.8333, 0.6667, 0.4212], ["C", 0.8333, 0.1667, 0.4212], ["Si", 1.0, 0.5, 0.3797], ["Si", 0.1667, 0.8333, 0.3797], ["Si", 0.0, 0.0, 0.3797], ["Si", 0.1667, 0.3333, 0.3797], ["Si", 0.3333, 0.6667, 0.3797], ["Si", 0.3333, 0.1667, 0.3797], ["Si", 0.5, 0.5, 0.3797], ["Si", 0.6667, 0.8333, 0.3797], ["Si", 0.5, 1.0, 0.3797], ["Si", 0.6667, 0.3333, 0.3797], ["Si", 0.8333, 0.6667, 0.3797], ["Si", 0.8333, 0.1667, 0.3797], ["C", 0.1667, 0.6667, 0.3659], ["C", 0.3333, 0.0, 0.3659], ["C", 0.1667, 0.1667, 0.3659], ["C", 0.3333, 0.5, 0.3659], ["C", 0.5, 0.8333, 0.3659], ["C", 0.5, 0.3333, 0.3659], ["C", 0.6667, 0.6667, 0.3659], ["C", 0.8333, 0.0, 0.3659], ["C", 0.6667, 0.1667, 0.3659], ["C", 0.8333, 0.5, 0.3659], ["C", 0.0, 0.8333, 0.3659], ["C", 0.0, 0.3333, 0.3659], ["H", 0.1667, 0.6667, 0.3424], ["H", 0.3333, 0.0, 0.3424], ["H", 0.1667, 0.1667, 0.3424], ["H", 0.3333, 0.5, 0.3424], ["H", 0.5, 0.8333, 0.3424], ["H", 0.5, 0.3333, 0.3424], ["H", 0.6667, 0.6667, 0.3424], ["H", 0.8333, 0.0, 0.3424], ["H", 0.6667, 0.1667, 0.3424], ["H", 0.8333, 0.5, 0.3424], ["H", 0.0, 0.8333, 0.3424], ["H", 0.0, 0.3333, 0.3424], ["Si", 1.0, 0.5022, 0.0003], ["Si", 0.1669, 0.8376, 0.9992], ["Si", 0.9967, 0.9955, 0.0009], ["Si", 0.1629, 0.3332, 0.9985], ["Si", 0.3392, 0.6768, 0.9991], ["Si", 0.3335, 0.1675, 0.9998], ["Si", 0.5025, 0.5054, 0.9986], ["Si", 0.6671, 0.8406, 0.0009], ["Si", 0.5, 0.0052, 0.001], ["Si", 0.6695, 0.3377, 0.0007], ["Si", 0.8356, 0.668, 0.0013], ["Si", 0.8344, 0.1703, 0.0001], ["C", 0.1682, 0.6702, 0.0126], ["C", 0.3329, 0.0022, 0.0141], ["C", 0.1657, 0.1674, 0.0125], ["C", 0.3333, 0.5025, 0.0114], ["C", 0.5018, 0.8393, 0.0149], ["C", 0.5003, 0.3371, 0.0126], ["C", 0.6678, 0.671, 0.013], ["C", 0.8347, 0.0038, 0.0141], ["C", 0.6677, 0.17, 0.0137], ["C", 0.8345, 0.5022, 0.0148], ["C", 0.0009, 0.8332, 0.0148], ["C", 0.0008, 0.3361, 0.0138], ["Si", 0.1669, 0.6674, 0.0546], ["Si", 0.3328, 0.9998, 0.0552], ["Si", 0.1663, 0.1667, 0.0546], ["Si", 0.333, 0.5002, 0.0541], ["Si", 0.5001, 0.8344, 0.0555], ["Si", 0.4998, 0.3341, 0.0547], ["Si", 0.6666, 0.6673, 0.0549], ["Si", 0.8335, 0.0007, 0.0553], ["Si", 0.6669, 0.1671, 0.0551], ["Si", 0.8338, 0.5003, 0.0556], ["Si", 0.0004, 0.8329, 0.0555], ["Si", 0.0002, 0.3337, 0.055], ["C", 0.1667, 0.5, 0.0688], ["C", 0.3333, 0.8333, 0.0688], ["C", 0.1667, 1.0, 0.0688], ["C", 0.3333, 0.3333, 0.0688], ["C", 0.5, 0.6667, 0.0688], ["C", 0.5, 0.1667, 0.0688], ["C", 0.6667, 0.5, 0.0688], ["C", 0.8333, 0.8333, 0.0688], ["C", 0.6667, 1.0, 0.0688], ["C", 0.8333, 0.3333, 0.0688], ["C", 0.0, 0.6667, 0.0688], ["C", 0.0, 0.1667, 0.0688], ["Si", 0.1667, 0.5, 0.1103], ["Si", 0.3333, 0.8333, 0.1103], ["Si", 0.1667, 1.0, 0.1103], ["Si", 0.3333, 0.3333, 0.1103], ["Si", 0.5, 0.6667, 0.1103], ["Si", 0.5, 0.1667, 0.1103], ["Si", 0.6667, 0.5, 0.1103], ["Si", 0.8333, 0.8333, 0.1103], ["Si", 0.6667, 1.0, 0.1103], ["Si", 0.8333, 0.3333, 0.1103], ["Si", 0.0, 0.6667, 0.1103], ["Si", 0.0, 0.1667, 0.1103], ["C", 0.1667, 0.6667, 0.1241], ["C", 0.3333, 0.0, 0.1241], ["C", 0.1667, 0.1667, 0.1241], ["C", 0.3333, 0.5, 0.1241], ["C", 0.5, 0.8333, 0.1241], ["C", 0.5, 0.3333, 0.1241], ["C", 0.6667, 0.6667, 0.1241], ["C", 0.8333, 0.0, 0.1241], ["C", 0.6667, 0.1667, 0.1241], ["C", 0.8333, 0.5, 0.1241], ["C", 0.0, 0.8333, 0.1241], ["C", 0.0, 0.3333, 0.1241], ["Si", 0.1667, 0.6667, 0.1655], ["Si", 0.3333, 0.0, 0.1655], ["Si", 0.1667, 0.1667, 0.1655], ["Si", 0.3333, 0.5, 0.1655], ["Si", 0.5, 0.8333, 0.1655], ["Si", 0.5, 0.3333, 0.1655], ["Si", 0.6667, 0.6667, 0.1655], ["Si", 0.8333, 0.0, 0.1655], ["Si", 0.6667, 0.1667, 0.1655], ["Si", 0.8333, 0.5, 0.1655], ["Si", 0.0, 0.8333, 0.1655], ["Si", 0.0, 0.3333, 0.1655], ["C", 1.0, 0.5, 0.1791], ["C", 0.1667, 0.8333, 0.1791], ["C", 0.0, 0.0, 0.1791], ["C", 0.1667, 0.3333, 0.1791], ["C", 0.3333, 0.6667, 0.1791], ["C", 0.3333, 0.1667, 0.1791], ["C", 0.5, 0.5, 0.1791], ["C", 0.6667, 0.8333, 0.1791], ["C", 0.5, 1.0, 0.1791], ["C", 0.6667, 0.3333, 0.1791], ["C", 0.8333, 0.6667, 0.1791], ["C", 0.8333, 0.1667, 0.1791], ["Si", 1.0, 0.5, 0.2206], ["Si", 0.1667, 0.8333, 0.2206], ["Si", 0.0, 0.0, 0.2206], ["Si", 0.1667, 0.3333, 0.2206], ["Si", 0.3333, 0.6667, 0.2206], ["Si", 0.3333, 0.1667, 0.2206], ["Si", 0.5, 0.5, 0.2206], ["Si", 0.6667, 0.8333, 0.2206], ["Si", 0.5, 1.0, 0.2206], ["Si", 0.6667, 0.3333, 0.2206], ["Si", 0.8333, 0.6667, 0.2206], ["Si", 0.8333, 0.1667, 0.2206], ["C", 0.1667, 0.6667, 0.2344], ["C", 0.3333, 0.0, 0.2344], ["C", 0.1667, 0.1667, 0.2344], ["C", 0.3333, 0.5, 0.2344], ["C", 0.5, 0.8333, 0.2344], ["C", 0.5, 0.3333, 0.2344], ["C", 0.6667, 0.6667, 0.2344], ["C", 0.8333, 0.0, 0.2344], ["C", 0.6667, 0.1667, 0.2344], ["C", 0.8333, 0.5, 0.2344], ["C", 0.0, 0.8333, 0.2344], ["C", 0.0, 0.3333, 0.2344], ["H", 0.1667, 0.6667, 0.2579], ["H", 0.3333, 0.0, 0.2579], ["H", 0.1667, 0.1667, 0.2579], ["H", 0.3333, 0.5, 0.2579], ["H", 0.5, 0.8333, 0.2579], ["H", 0.5, 0.3333, 0.2579], ["H", 0.6667, 0.6667, 0.2579], ["H", 0.8333, 0.0, 0.2579], ["H", 0.6667, 0.1667, 0.2579], ["H", 0.8333, 0.5, 0.2579], ["H", 0.0, 0.8333, 0.2579], ["H", 0.0, 0.3333, 0.2579], ["Ta", 0.3296, 0.3284, 0.665], ["O", 0.3455, 0.4254, 0.7457], ["O", 0.4957, 0.0103, 0.9645], ["O", 0.862, 0.991, 0.7614], ["O", 0.622, 0.3868, 0.7972], ["O", 0.6591, 0.8574, 0.9651], ["O", 0.8444, 0.6618, 0.9651], ["Ta", 0.7686, 0.6373, 0.7088], ["O", 0.6493, 0.6796, 0.6891], ["Ta", 0.787, 0.0835, 0.7883], ["Ta", 0.0675, 0.4648, 0.7961], ["O", 0.099, 0.4063, 0.8354], ["O", 0.4553, 0.798, 0.6865], ["O", 0.8678, 0.3515, 0.9153], ["O", 0.9657, 0.246, 0.7935], ["O", 0.4354, 0.1765, 0.906], ["O", 0.9773, 0.9926, 0.6349], ["O", 0.4449, 0.4617, 0.8973], ["O", 0.1607, 0.0983, 0.6748], ["Ta", 0.8703, 0.8344, 0.7802], ["O", 0.1709, 0.9321, 0.7241], ["O", 0.4833, 0.9247, 0.8604], ["O", 0.663, 0.0086, 0.9085], ["O", 0.3748, 0.5009, 0.6841], ["Ta", 0.1353, 0.317, 0.7322], ["O", 0.1418, 0.3215, 0.9624], ["O", 0.4715, 0.4773, 0.6361], ["Sr", 0.3343, 0.781, 0.7315], ["O", 0.0692, 0.9378, 0.7876], ["O", 0.334, 0.1558, 0.964], ["O", 0.9434, 0.7853, 0.6868], ["O", 0.373, 0.2199, 0.7736], ["O", 0.1363, 0.1544, 0.7436], ["O", 0.138, 0.8305, 0.6388], ["O", 0.8134, 0.6854, 0.8117], ["O", 0.9709, 0.6631, 0.9201], ["O", 0.1302, 0.295, 0.6898], ["O", 0.4422, 0.6816, 0.8371], ["O", 0.4933, 0.7105, 0.9162], ["Ta", 0.968, 0.6216, 0.6622], ["O", 0.646, 0.8152, 0.6364], ["O", 0.9768, 0.9602, 0.9658], ["O", 0.8577, 0.2043, 0.8669], ["O", 0.7124, 0.8572, 0.8588], ["Sr", 0.1906, 0.6347, 0.9261], ["O", 0.853, 0.7387, 0.7454], ["O", 0.6995, 0.1416, 0.7613], ["O", 0.1366, 0.4779, 0.7568], ["O", 0.9051, 0.4835, 0.7986], ["Ta", 0.8264, 0.4751, 0.9365], ["Ta", 0.9865, 0.2497, 0.9336], ["O", 0.2167, 0.6513, 0.8068], ["Ta", 0.4936, 0.33, 0.8767], ["Ta", 0.003, 0.4027, 0.8693], ["O", 0.363, 0.7091, 0.9643], ["Ta", 0.6131, 0.6939, 0.8291], ["O", 0.3374, 0.9554, 0.7696], ["O", 0.1648, 0.8521, 0.963], ["O", 0.6587, 0.3173, 0.6363], ["O", 0.9906, 0.4986, 0.9643], ["Ta", 0.2964, 0.757, 0.8438], ["O", 0.466, 0.2929, 0.684], ["O", 0.5165, 0.5208, 0.962], ["Ta", 0.9613, 0.8313, 0.9351], ["O", 0.9339, 0.2416, 0.7309], ["O", 0.3697, 0.888, 0.9189], ["O", 0.8472, 0.0409, 0.6903], ["O", 0.7271, 0.8661, 0.8029], ["O", 0.6847, 0.0742, 0.823], ["O", 0.2506, 0.8909, 0.8344], ["O", 0.5373, 0.5837, 0.7917], ["O", 0.3551, 0.2409, 0.8509], ["O", 0.358, 0.1825, 0.6356], ["Ta", 0.7592, 0.4851, 0.8272], ["O", 0.6347, 0.3122, 0.8525], ["O", 0.1087, 0.3924, 0.9028], ["O", 0.1407, 0.9621, 0.9151], ["O", 0.8186, 0.5074, 0.6895], ["O", 0.6045, 0.9083, 0.732], ["Ta", 0.5808, 0.5933, 0.924], ["O", 0.6866, 0.3524, 0.9651], ["Ta", 0.5305, 0.1693, 0.6638], ["O", 0.8396, 0.1746, 0.9643], ["O", 0.3424, 0.6563, 0.6355], ["O", 0.3627, 0.0063, 0.6826], ["O", 0.1337, 0.7117, 0.6869], ["O", 0.1653, 0.3026, 0.6358], ["O", 0.8448, 0.6523, 0.6355], ["Ta", 0.3214, 0.0279, 0.9331], ["O", 0.8996, 0.4965, 0.8562], ["O", 0.6549, 0.1619, 0.6931], ["O", 0.8657, 0.1716, 0.6365], ["O", 0.7766, 0.7628, 0.918], ["O", 0.63, 0.4858, 0.7359], ["Ta", 0.6836, 0.0111, 0.8658], ["O", 0.9982, 0.5013, 0.6363], ["O", 0.6767, 0.4778, 0.9134], ["O", 0.173, 0.6333, 0.8724], ["Sr", 0.4594, 0.118, 0.8173], ["Ta", 0.9868, 0.133, 0.6616], ["Ta", 0.7369, 0.0848, 0.7199], ["O", 0.5104, 0.0235, 0.636], ["Ta", 0.4925, 0.6886, 0.6638], ["O", 0.626, 0.5425, 0.8502], ["Ta", 0.2242, 0.0329, 0.7602], ["Ta", 0.5367, 0.8823, 0.9375], ["O", 0.9656, 0.0918, 0.9178], ["Ta", 0.4988, 0.4272, 0.7668], ["Ta", 0.1636, 0.9209, 0.6819]]}, "definitions": "The barrier for holes is the channel's valence edge less the insulator's, and that for electrons is the insulator's conduction edge less the channel's. By our own rule, the glass's valence edge passes over one filled level for every 20 anions, which in oxides usually puts it 0.2 to 0.7 eV under the highest, and with nitrogen can put it further. Its conduction edge passes over up to as many empty levels that are spread over fewer than ten atoms.", "run_times": ["r²SCAN and HSE06 on the channel's crystal (8 atoms): 8 s on 16 vCPUs (Intel Xeon).", "melt, quench and vibrations of the glass with PET-MAD, 6 runs (97 atoms): 2,061 to 2,220 s each on 4 vCPUs (AMD EPYC).", "r²SCAN relaxation of the glass in the DFT code, 6 runs (97 atoms): 237 to 556 s each on 16 vCPUs (AMD EPYC, Intel Xeon).", "levels of the glass in the DFT code, once with HSE06 and twice with dielectric-dependent PBE0, 6 runs (97 atoms): 220 to 418 s each on 16 vCPUs (AMD EPYC, Intel Xeon).", "melt and quench of the insulator on the channel with PET-MAD, 10 runs (277 atoms): 1,238 to 3,341 s each on 16 vCPUs (AMD EPYC).", "r²SCAN relaxation of the stack in the DFT code, 10 runs (373 atoms): 263 to 533 s each on 16 vCPUs (AMD EPYC, Intel Xeon)."]}